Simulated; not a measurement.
{"formula": "K4MnCl6", "space_group": "Im-3m", "property": "electric field gradients and quadrupole couplings", "method": {"name": "r²SCAN+U+rVV10 (U = 1.7 eV on Mn)", "program": "dft", "known_error": "In our tests on 74 crystals, none a known magnet or with a U, 83 quadrupole couplings lay typically 10% from the measured ones, but small ones can be far off, and in four salts with nearly degenerate d orbitals Fe's Mössbauer splittings were mostly 1.6 to 3 times too large."}, "notes": ["The gradients are for atoms at rest. Vzz is the tensor's principal value of largest size. A coupling is the size of eQVzz/h, for the isotope's tabulated quadrupole moment Q (Stone, IAEA, INDC(NDS)-0833, 2021).", "The gradients are those of the magnetic state, whose order, uneven filling of the orbitals or slight distortion can give a site a gradient or an asymmetry that the structure's symmetry forbids. Where it makes a site's atoms differ, the largest is given. An NQR line leaves out the hyperfine field of that order, which would split it.", "The remaining notes are on the crystal's structure and ground state.", "A real form can lie above another if it is made at high pressure or temperature. DFT can also misrank two forms, as r²SCAN puts rutile above anatase, and hcp Co above bcc.", "In our tests on five chlorides and bromides, the gap in r²SCAN with a U was up to 1.5 eV too narrow.", "r²SCAN+U+rVV10 can choose the wrong magnetic order, or give one to a crystal that really has none."], "caution": "The crystal's structure or ground state is in some doubt; see the notes after the results.", "structure": {"cell": {"a": 8.789}, "sites": [["K", "8c", 0.25, 0.25, 0.25], ["Mn", "2a", 0, 0, 0], ["Cl", "12e", 0.2915, 0, 0]], "relaxed_in": "r²SCAN+U+rVV10 (U = 1.7 eV on Mn)", "starting_structure": "a calculated one from the Materials Project"}, "values": {"sites": {"K": {"Vzz_1e21_V_per_m2": -2.15, "asymmetry": 0.0, "isotope": "39K", "quadrupole_coupling_size_MHz": 3.14, "highest_NQR_line_MHz": 1.57}, "Mn": {"Vzz_1e21_V_per_m2": 0.0}, "Cl": {"Vzz_1e21_V_per_m2": 3.47, "asymmetry": 0.0, "Vzz_axis": "along ⟨100⟩ (towards a neighbouring Mn)", "isotope": "35Cl", "quadrupole_coupling_size_MHz": 6.85, "highest_NQR_line_MHz": 3.43}}}, "ground_state": {"method": "r²SCAN+U+rVV10", "program": "dft", "energy_above_hull_meV_per_atom": 65, "magnetic_order": "antiferromagnetic"}, "notes_on_the_results": {"notes": ["Among the atoms of Cl, Vzz lies along 3 different directions.", "By Löwdin's projections, Cl's p orbital along the axis of Vzz holds 1.88 electrons, and the two across it 1.94 each on average. These counts move charge from anions to cations, so they compare only between sites with like neighbours, and to about 0.03 electron. In our tests an imbalance of under 0.2 electron followed the gradient poorly.", "The remaining notes are on the crystal's structure and ground state.", "The crystal lies 65 meV per atom above another structure of this formula, one built by analogy with a form of K₄MnBr₆, in space group R-3c.", "The spins lie 7.6 Å or more apart and hardly couple, so they would be paramagnetic at all but the lowest temperatures."]}, "run_times": {"this_property": ["r²SCAN+U+rVV10 single point with electric field gradients (22 atoms, 108 k-points, spin-polarised): 36 s on 16 vCPUs (AMD EPYC).", "r²SCAN+U+rVV10 single point (22 atoms, 108 k-points, spin-polarised): 33 s on 16 vCPUs (AMD EPYC).", "Together these used 18 vCPU-minutes."]}}